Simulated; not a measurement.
{"formula": "Hf3CP", "space_group": "Cmcm", "property": "relaxed structure and formation energy", "method": {"name": "r²SCAN", "program": "dft", "known_error": "On compounds other than oxides and halides in our tests, it missed measured formation enthalpies by 0.06 eV per atom and volumes by 1.6% on average. Its competing phases and elements may have used any of our builds. Put on one zero, their energies agreed within 0.13 meV per atom in nine of ten, but about one magnetic run in fifty ended in another state."}, "notes": ["A learned potential took the relaxation's first steps, and DFT finished it. No distortion of lower symmetry was looked for, except any that an order of spins or orbitals brings, so the crystal may be unstable against one.", "The values with spin–orbit coupling rest on a further run, with no atom moved. All the others leave it out.", "The hull is built from a list of measured and predicted phases of these elements, in the same method. Most of those were relaxed by a learned potential and then loosely by DFT, which in a few left the potential's cell as it was.", "In our tests the cohesive energies of 22 transition metals missed by 0.4 eV per atom on average, and a compound carries its elements' errors in proportion.", "The states at the Fermi level are averaged over about 0.1 eV.", "A label such as Hf1 counts that element's sites, in the structure's order.", "Our list of phases has no other structure of this formula, so none was compared."], "values": {"formation_energy_eV_per_atom": -1.132, "energy_above_hull_meV_per_atom": 0, "cohesive_energy_eV_per_atom": 7.15, "band_gap_eV": 0.0, "states_at_fermi_level_per_eV_per_atom": 0.34, "unenhanced_sommerfeld_coefficient_mJ_per_K2_per_mol_of_atoms": 0.8, "density_g_per_cm3": 12.1, "volume_Å3_per_atom": 15.88, "magnetic_order": "none", "formation_energy_with_spin_orbit_eV_per_atom": -1.135, "band_gap_with_spin_orbit_eV": 0.0, "states_at_fermi_level_with_spin_orbit_per_eV_per_atom": 0.35, "dimensions_of_bonding": 3, "is_polar": false, "nearest_neighbours_Å": {"Hf–C": 2.25, "Hf–P": 2.61}, "neighbours": {"Hf1": "2 C at 2.25 Å (144° apart), 2 P at 2.61 Å and 12 Hf at 3.19 to 3.68 Å [1 more P at 3.47 Å]", "Hf2": "2 C at 2.29 Å (96° apart), 3 P (2 at 2.71 and 1 at 2.91 Å) and 11 Hf at 3.07 to 3.68 Å", "C": "6 Hf (2 at 2.25 and 4 at 2.29 Å)", "P": "8 Hf (2 at 2.61, 4 at 2.71 and 2 at 2.91 Å)"}, "lowest_mixture_of_other_formulas": [{"formula": "Hf6C4P", "space_group": "Cmcm", "share_of_atoms": 0.55, "formation_energy_eV_per_atom": -1.119, "structure_is_by_analogy": true}, {"formula": "Hf2P", "space_group": "Pnnm", "share_of_atoms": 0.45, "formation_energy_eV_per_atom": -1.096, "structure_is_from": "the Materials Project"}], "energy_above_that_mixture_meV_per_atom": -23}, "structure": {"cell": {"a": 3.411, "b": 10.898, "c": 8.543}, "sites": [["Hf", "4c", 0, 0.064, 0.25], ["Hf", "8f", 0, 0.367, 0.059], ["C", "4a", 0, 0, 0], ["P", "4c", 0, 0.7456, 0.25]], "relaxed_in": "r²SCAN", "before_relaxation": {"source": "a calculated one, made by putting other elements into a structure from the Materials Project or the Crystallography Open Database and relaxing it with the learned potential PET-OMat", "space_group": "Cmcm", "cell": {"a": 3.434, "b": 10.977, "c": 8.498}, "sites": [["Hf", "4c", 0, 0.0643, 0.25], ["Hf", "8f", 0, 0.3665, 0.0594], ["C", "4a", 0, 0, 0], ["P", "4c", 0, 0.7428, 0.25]]}}, "notes_on_the_results": {"notes": ["Through its 2 C and 2 P, Hf1 shares edges with 6 Hf, and corners with 12 Hf (Hf–C/P–Hf 81 to 180°). Through its 2 C and 3 P, Hf2 shares edges with 9 Hf, and corners with 13 Hf (Hf–C/P–Hf 89 to 180°).", "The formation energy is relative to hcp Hf, graphite and black P (measured enthalpies usually start from red P or else from white P, which lies higher).", "The relaxed crystal is itself among the listed phases, one from Alexandria.", "No lower state came from starting with parallel spins."]}, "run_times": {"relaxation_and_ground_state": ["The learned potential PET-MAD, first guess at the structure, which DFT may not use (10 atoms): 14 s on 4 vCPUs (AMD EPYC).", "r²SCAN single point, 5 runs (10 atoms): from 15 s (192 k-points, light settings) to 39 s (192 k-points, spin-polarised, light settings) on 4 vCPUs, summing to 2.2 min.", "r²SCAN relaxation (10 atoms, 288 k-points, 6 steps): 11 s on 16 vCPUs (AMD EPYC).", "r²SCAN single point with band energies (10 atoms, 288 k-points, bands at 238 k-points): 16 s on 16 vCPUs (AMD EPYC).", "r²SCAN single point with density of states (10 atoms, 108 k-points, 864-point k-mesh for the density of states): 9 s on 16 vCPUs (AMD EPYC).", "r²SCAN+SOC single point with density of states (10 atoms, 108 k-points, 864-point k-mesh for the density of states): 36 s on 16 vCPUs (AMD EPYC).", "Together these used 29 vCPU-minutes."]}}